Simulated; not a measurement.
{"formula": "AcAuGe", "space_group": "P6_3/mmc", "property": "band gap", "method": {"name": "HSE06, without phonons or spin–orbit coupling", "program": "dft", "known_error": "In our tests HSE06 closed several narrow gaps, of up to 0.3 eV, and an optical one of 0.75 eV. A zero can also be false where the real crystal has a lower symmetry."}, "values": {"band_gap_eV": 0.0, "band_gap_with_spin_orbit_eV": null}, "structure": {"cell": {"a": 4.547, "c": 8.693}, "sites": [["Ac", "2a", 0, 0, 0], ["Au", "2c", "1/3", "2/3", 0.25], ["Ge", "2d", "1/3", "2/3", 0.75]], "relaxed_in": "r²SCAN", "starting_structure": "a calculated one from the Alexandria database"}, "ground_state": {"method": "r²SCAN", "program": "dft", "energy_above_hull_meV_per_atom": 0, "band_gap_eV": 0.0, "band_gap_with_spin_orbit_eV": 0.0, "magnetic_order": "none"}, "notes_on_the_results": {"notes": ["HSE06 with spin–orbit coupling wasn't run, since so plain a metal would have no gap with it either."]}, "run_times": {"this_property": ["HSE06 single point with band energies (6 atoms, 108 k-points, bands at 4 k-points): 51 s on 16 vCPUs (Intel Xeon)."]}}